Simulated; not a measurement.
{"material": "amorphous Al₀.₈Sm₀.₂O₁.₅ on 4H-SiC", "family": "amorphous insulators on GaN and silicon carbide", "design": {"channel": "4H-SiC", "host": "Al", "guest": "Sm", "share": 0.2, "nitrogen": 0}, "what": "one cell of amorphous Al₀.₈Sm₀.₂O₁.₅", "formula": "Al37Sm9O69", "method": "Quenched from the melt with the learned potential PET-MAD, which also gave the vibrations, and relaxed with its cell in r²SCAN (our DFT code). The gap with vibrations is from one snapshot, so its difference from the gap at rest is noisy. A gap is at Γ. It passes over one filled level for every 20 anions, and up to as many empty ones that are spread over fewer than ten atoms. Our DFT code is version 0.2.0, and VASP is version 6.6.1, in our patched build r10. PET-MAD gives forces in two ways, as the gradient of its energy and by a quicker direct prediction, which needn't agree with it. This cell was quenched with the gradient, and the glasses in the method's own check against measurements with the direct forces. The optical permittivity is from r²SCAN in VASP.", "check_against_measurements": {"summary": "Barriers for holes were compared with 18 photoemission values from three groups, mostly of simple oxides on GaN. A change of insulator within one group's values was 0.63 eV off, against 1.03 eV for predicting no change, but among the metal oxides alone it was hardly better than predicting no change. Barriers for electrons failed the same check (1.6 eV off, no better than no change), and oxynitrides, the interface's own dipole and the other properties are unchecked.", "properties": {"barrier for holes": {"bar": "missed, with an error in a change of 0.63 eV, where 0.5 was allowed and predicting no change gives 1.03", "least_change_taken_as_resolved": "0.65 eV"}}, "failed": {"barrier for electrons": "an error in a change of 1.63 eV, against a bar of 0.50 and 1.60 for predicting no change"}}, "known_limit": "Against 12 measured cases on GaN and SiC, ten of this method's conduction edges were within about 0.8 eV, as often high as low. MgO's was about 3 eV too low, and that of an oxide of Al and Ti 1.5 eV too high. So a change in the barrier for electrons between insulators was no better than predicting none. Where our DFT code holds a lanthanide's 4f shell in the core, it uses pslibrary's PAW files with an added f projector. That projector was set by agreement with VASP, so a repeat in VASP isn't wholly independent.", "caveats": ["The learned potential treated Sm as Y. DFT has Sm with its 4f shell in the core, so the edges leave out any 4f levels.", "By our own rule, a cell is partly crystallised if its cations' strongest Bragg peak is over half a perfect crystal's. Glassy ones have 0.15 to 0.4 of it, and some lie between.", "The hybrid's gaps of these glasses can miss those of real films by about 2 eV either way. Silica's is 9.9 eV against a measured 8.9 (Afanas'ev and Stesmans, 2000), and MgO's barriers on GaN are 2.3 eV for holes and 0.1 for electrons, against a measured 1.2 and 2.8 (Supardan and colleagues, 2019)."], "quench_ps": 13.8, "partly_crystallised": false, "density_g_cm3": 4.034, "optical_permittivity_zz": 2.956, "gap_ev": {"r2scan": 4.37, "hse06": 5.43, "dielectric_dependent_pbe0": 7.025, "dielectric_dependent_pbe0_with_vibrations": 6.781}, "cations": {"Al": {"anions_around": 4.432, "median_bond_angstrom": 1.798}, "Sm": {"anions_around": 6.778, "median_bond_angstrom": 2.382}}, "largest_force_left_ev_angstrom": 0.039, "structure_from_learned_potential": {"lattice_angstrom": [[11.153, 0.0, 0.0], [0.0, 11.153, 0.0], [0.0, 0.0, 11.153]], "sites_fractional": [["O", 0.166, 0.6968, 0.0085], ["O", 0.791, 0.7906, 0.8753], ["O", 0.5359, 0.6854, 0.9497], ["O", 0.1432, 0.1014, 0.6106], ["Al", 0.4699, 0.5948, 0.345], ["O", 0.4556, 0.7295, 0.4323], ["O", 0.4067, 0.3227, 0.8592], ["Al", 0.3286, 0.0802, 0.408], ["Al", 0.8218, 0.5193, 0.9507], ["Al", 0.3237, 0.7165, 0.7158], ["O", 0.0868, 0.4635, 0.8602], ["Al", 0.215, 0.5085, 0.424], ["Al", 0.3129, 0.2422, 0.9613], ["O", 0.5743, 0.9468, 0.0799], ["Al", 0.538, 0.1109, 0.0381], ["O", 0.4111, 0.1991, 0.0817], ["Al", 0.7453, 0.995, 0.6587], ["Al", 0.5282, 0.6166, 0.8034], ["Al", 0.1899, 0.9518, 0.6171], ["Al", 0.9565, 0.4536, 0.5635], ["O", 0.9367, 0.7178, 0.6686], ["O", 0.8301, 0.5426, 0.8004], ["O", 0.0074, 0.2478, 0.8891], ["O", 0.2535, 0.8868, 0.7537], ["Al", 0.2734, 0.1842, 0.6451], ["Al", 0.0669, 0.2832, 0.035], ["O", 0.2958, 0.9471, 0.4975], ["O", 0.6908, 0.0434, 0.7981], ["O", 0.3805, 0.5657, 0.7542], ["O", 0.0685, 0.1367, 0.0923], ["O", 0.3273, 0.2115, 0.4992], ["Al", 0.4537, 0.3723, 0.4798], ["O", 0.4648, 0.0308, 0.3484], ["Sm", 0.1273, 0.7499, 0.1982], ["Sm", 0.7567, 0.4951, 0.391], ["O", 0.3678, 0.0889, 0.7157], ["Al", 0.7984, 0.695, 0.745], ["Al", 0.3297, 0.0065, 0.8505], ["O", 0.4935, 0.2927, 0.3388], ["O", 0.1544, 0.6916, 0.7836], ["O", 0.4965, 0.448, 0.075], ["O", 0.5588, 0.5038, 0.4398], ["O", 0.0072, 0.3254, 0.6357], ["O", 0.2296, 0.3159, 0.719], ["Al", 0.0853, 0.0767, 0.2376], ["Sm", 0.5493, 0.174, 0.7426], ["O", 0.2289, 0.1168, 0.9157], ["O", 0.2742, 0.911, 0.975], ["O", 0.6426, 0.8836, 0.3773], ["O", 0.4741, 0.7703, 0.7402], ["Sm", 0.338, 0.3443, 0.2104], ["Al", 0.0278, 0.4587, 0.2851], ["Al", 0.5354, 0.3678, 0.9448], ["Sm", 0.8073, 0.197, 0.8868], ["O", 0.6513, 0.1291, 0.1581], ["Sm", 0.0895, 0.2381, 0.4633], ["O", 0.8184, 0.3695, 0.9985], ["O", 0.6099, 0.2272, 0.9448], ["O", 0.0736, 0.8547, 0.5731], ["O", 0.4876, 0.3389, 0.633], ["Al", 0.8392, 0.3921, 0.1517], ["Al", 0.0802, 0.6006, 0.9194], ["O", 0.9414, 0.6149, 0.0037], ["Al", 0.8463, 0.669, 0.1329], ["O", 0.1659, 0.3727, 0.3432], ["O", 0.7286, 0.3496, 0.2514], ["O", 0.343, 0.5141, 0.3161], ["O", 0.1204, 0.942, 0.1681], ["O", 0.9014, 0.9757, 0.7426], ["O", 0.5283, 0.6552, 0.2129], ["O", 0.2955, 0.8045, 0.2908], ["O", 0.7615, 0.6907, 0.4045], ["O", 0.7014, 0.1427, 0.3925], ["Al", 0.7915, 0.8139, 0.3024], ["Al", 0.5678, 0.5913, 0.0739], ["Al", 0.3588, 0.4153, 0.7009], ["Al", 0.078, 0.3352, 0.7759], ["O", 0.934, 0.7576, 0.2341], ["O", 0.2172, 0.3336, 0.0471], ["Al", 0.8909, 0.9161, 0.891], ["Al", 0.8425, 0.0666, 0.3852], ["O", 0.8245, 0.9704, 0.2645], ["Al", 0.5981, 0.0261, 0.4329], ["O", 0.0471, 0.9079, 0.9275], ["Al", 0.922, 0.8746, 0.619], ["O", 0.7307, 0.7973, 0.1528], ["O", 0.2124, 0.1273, 0.3153], ["O", 0.7485, 0.8329, 0.6483], ["Al", 0.1437, 0.0098, 0.0196], ["Sm", 0.597, 0.8722, 0.8914], ["O", 0.6014, 0.4727, 0.8458], ["Al", 0.734, 0.9751, 0.1304], ["O", 0.8792, 0.5302, 0.227], ["O", 0.6058, 0.0364, 0.5872], ["Sm", 0.6221, 0.7392, 0.5339], ["O", 0.8179, 0.0078, 0.9989], ["O", 0.2553, 0.7153, 0.57], ["O", 0.0835, 0.5517, 0.5534], ["O", 0.654, 0.6219, 0.6949], ["Al", 0.6309, 0.2309, 0.2776], ["O", 0.9963, 0.357, 0.1586], ["O", 0.9469, 0.4005, 0.4127], ["O", 0.7258, 0.5762, 0.0639], ["Al", 0.092, 0.6943, 0.625], ["Al", 0.1754, 0.8149, 0.8957], ["Al", 0.7176, 0.4535, 0.7198], ["O", 0.7276, 0.2947, 0.7393], ["O", 0.8509, 0.9907, 0.5235], ["O", 0.4774, 0.0365, 0.9009], ["Sm", 0.4919, 0.8506, 0.2372], ["O", 0.1166, 0.5883, 0.3166], ["O", 0.8014, 0.4769, 0.5805], ["O", 0.9794, 0.1296, 0.3459], ["O", 0.3206, 0.4539, 0.5363], ["Al", 0.3134, 0.7981, 0.4454]]}, "structure_after_r2scan": {"lattice_angstrom": [[11.279, 0.045, 0.356], [0.045, 11.352, 0.018], [0.356, 0.018, 11.119]], "sites_fractional": [["O", 0.1723, 0.6949, 0.995], ["O", 0.8029, 0.7904, 0.8826], ["O", 0.5332, 0.682, 0.9457], ["O", 0.1401, 0.094, 0.6306], ["Al", 0.4679, 0.6013, 0.3447], ["O", 0.453, 0.7367, 0.4258], ["O", 0.4094, 0.3129, 0.8631], ["Al", 0.3259, 0.0765, 0.4065], ["Al", 0.8326, 0.5249, 0.9541], ["Al", 0.3169, 0.7044, 0.7072], ["O", 0.0865, 0.4708, 0.8538], ["Al", 0.2111, 0.5079, 0.4254], ["Al", 0.3165, 0.2314, 0.967], ["O", 0.5848, 0.9547, 0.0708], ["Al", 0.5424, 0.1115, 0.0377], ["O", 0.4106, 0.1913, 0.0849], ["Al", 0.7436, 0.9891, 0.6592], ["Al", 0.5188, 0.6129, 0.8011], ["Al", 0.1939, 0.95, 0.6232], ["Al", 0.9582, 0.4534, 0.567], ["O", 0.9271, 0.726, 0.6515], ["O", 0.8268, 0.5506, 0.8043], ["O", 0.0176, 0.2514, 0.8971], ["O", 0.2562, 0.8817, 0.7514], ["Al", 0.2698, 0.1766, 0.6516], ["Al", 0.073, 0.2767, 0.0414], ["O", 0.2963, 0.944, 0.4959], ["O", 0.6986, 0.0567, 0.794], ["O", 0.3728, 0.5583, 0.7524], ["O", 0.0688, 0.1332, 0.0988], ["O", 0.3087, 0.202, 0.4991], ["Al", 0.4555, 0.3854, 0.4748], ["O", 0.468, 0.0369, 0.3509], ["Sm", 0.1286, 0.7446, 0.1928], ["Sm", 0.7563, 0.5012, 0.3981], ["O", 0.3686, 0.0842, 0.7128], ["Al", 0.7951, 0.7005, 0.748], ["Al", 0.3334, 0.0039, 0.8501], ["O", 0.4988, 0.2972, 0.3423], ["O", 0.1433, 0.6949, 0.7758], ["O", 0.4967, 0.4481, 0.0746], ["O", 0.5516, 0.5133, 0.4402], ["O", 0.0092, 0.3317, 0.6457], ["O", 0.2318, 0.3101, 0.7244], ["Al", 0.0877, 0.0714, 0.2421], ["Sm", 0.551, 0.1801, 0.7394], ["O", 0.2325, 0.1126, 0.9203], ["O", 0.2712, 0.9078, 0.9712], ["O", 0.6419, 0.8892, 0.3768], ["O", 0.4631, 0.7562, 0.7304], ["Sm", 0.343, 0.3473, 0.2112], ["Al", 0.0312, 0.4537, 0.2865], ["Al", 0.5309, 0.3659, 0.9431], ["Sm", 0.813, 0.2041, 0.8819], ["O", 0.6519, 0.1308, 0.1587], ["Sm", 0.0925, 0.2319, 0.4704], ["O", 0.8253, 0.378, 0.0023], ["O", 0.6106, 0.2305, 0.9469], ["O", 0.0845, 0.8546, 0.5716], ["O", 0.4807, 0.3387, 0.6233], ["Al", 0.846, 0.3923, 0.1553], ["Al", 0.083, 0.6053, 0.9125], ["O", 0.9459, 0.6198, 0.0031], ["Al", 0.8431, 0.6723, 0.133], ["O", 0.1692, 0.3725, 0.3441], ["O", 0.7355, 0.3456, 0.2579], ["O", 0.3439, 0.5207, 0.3214], ["O", 0.1166, 0.9394, 0.1688], ["O", 0.9032, 0.9691, 0.7368], ["O", 0.5281, 0.6532, 0.2078], ["O", 0.2927, 0.8038, 0.2877], ["O", 0.7555, 0.6984, 0.4063], ["O", 0.7011, 0.1397, 0.3948], ["Al", 0.788, 0.8195, 0.3023], ["Al", 0.569, 0.5889, 0.0679], ["Al", 0.3519, 0.4128, 0.694], ["Al", 0.0821, 0.3398, 0.7807], ["O", 0.9276, 0.7577, 0.2309], ["O", 0.2197, 0.327, 0.0494], ["Al", 0.8963, 0.9162, 0.8891], ["Al", 0.84, 0.0613, 0.3832], ["O", 0.825, 0.9736, 0.2586], ["Al", 0.5941, 0.0272, 0.4346], ["O", 0.0492, 0.9107, 0.9251], ["Al", 0.9351, 0.8799, 0.6115], ["O", 0.7274, 0.8038, 0.1564], ["O", 0.2129, 0.1167, 0.3143], ["O", 0.7193, 0.8362, 0.6821], ["Al", 0.1415, 0.007, 0.0203], ["Sm", 0.6013, 0.8699, 0.879], ["O", 0.5895, 0.4718, 0.841], ["Al", 0.7376, 0.9803, 0.1268], ["O", 0.8795, 0.5304, 0.2239], ["O", 0.606, 0.0249, 0.5891], ["Sm", 0.6088, 0.7531, 0.5443], ["O", 0.8247, 0.0134, 0.9938], ["O", 0.2531, 0.7075, 0.5633], ["O", 0.082, 0.5522, 0.5524], ["O", 0.6551, 0.6233, 0.6993], ["Al", 0.6361, 0.2305, 0.2807], ["O", 0.999, 0.3541, 0.1635], ["O", 0.9494, 0.3997, 0.4176], ["O", 0.7268, 0.5847, 0.062], ["Al", 0.0882, 0.694, 0.6202], ["Al", 0.1763, 0.8171, 0.89], ["Al", 0.7189, 0.463, 0.7266], ["O", 0.7297, 0.3066, 0.7381], ["O", 0.8461, 0.9733, 0.5188], ["O", 0.4774, 0.0371, 0.899], ["Sm", 0.5006, 0.8513, 0.2323], ["O", 0.1146, 0.5815, 0.3146], ["O", 0.807, 0.4841, 0.5869], ["O", 0.9803, 0.12, 0.356], ["O", 0.3135, 0.4497, 0.5357], ["Al", 0.3088, 0.7979, 0.4406]]}, "run_times": ["r²SCAN and HSE06 on the channel's crystal in our DFT code (8 atoms): 8 s on 16 vCPUs (Intel Xeon).", "melt and quench of the insulator on the channel with PET-MAD, 10 runs (290 atoms): 529 to 1,495 s each on 16 vCPUs (AMD EPYC, Intel Xeon).", "r²SCAN relaxation of the stack in our DFT code, 10 runs (386 atoms): 174 to 609 s each on 16 vCPUs (Intel Xeon).", "melt, quench and vibrations of the glass with PET-MAD, on its energy's gradient, 6 runs (115 atoms): 4,555 to 4,854 s each on 4 vCPUs (AMD EPYC).", "r²SCAN relaxation of the glass in our DFT code, 6 runs (115 atoms): 81 to 290 s each on 16 vCPUs (AMD EPYC, Intel Xeon).", "levels of the glass in our DFT code, once with HSE06 and twice with dielectric-dependent PBE0, 6 runs (115 atoms): 168 to 233 s each on 16 vCPUs (AMD EPYC)."]}